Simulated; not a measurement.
{"formula": "K5OIBr2", "space_group": "Immm", "property": "Bader charges", "method": {"name": "r²SCAN+rVV10, with Bader's analysis of the density", "program": "our DFT code", "known_error": "In our tests on over 100 crystals, our DFT code's and VASP's mean charges of an element differed by 0.01 e in the median, and by about 0.3 e at most, in perchlorates, where our DFT code's match a calculation with all the electrons."}, "notes": ["A Bader charge is not an oxidation state: in a salt it's usually smaller, and in an alloy it also counts how the atoms share the space.", "Our own script averages the atoms' charges, and gives any maximum of the density on a bond between two like atoms of a non-metal or metalloid to those atoms.", "The values leave out spin–orbit coupling.", "The remaining notes are on the crystal's structure and ground state.", "The gap in r²SCAN+rVV10 is typically 20 to 30% too narrow, by our tests."], "values": {"mean_charges_e": {"K": 0.81, "O": -1.51, "I": -0.83, "Br": -0.84}, "mean_basin_volumes_Å3": {"K": 22.2, "O": 20.0, "I": 63.5, "Br": 47.8}}, "structure": {"cell": {"a": 5.093, "b": 7.579, "c": 15.389}, "sites": [["K", "2a", 0, 0, 0], ["K", "8l", 0, 0.269, 0.3776], ["O", "2b", 0, 0.5, 0.5], ["I", "2d", 0.5, 0, 0.5], ["Br", "4i", 0, 0, 0.2117]], "relaxed_in": "r²SCAN+rVV10", "starting_structure": "a calculated one from the Alexandria database"}, "ground_state": {"method": "r²SCAN+rVV10", "program": "our DFT code", "energy_above_hull_meV_per_atom": 6, "magnetic_order": "none"}, "notes_on_the_results": {"notes": ["The basins leave out 2% of the cell, where the density is under 0.001 electrons per bohr³."]}, "run_times": {"this_property": ["Our DFT code, r²SCAN+rVV10 single point with Bader charges (9 atoms, 135 k-points): 27 s on 4 vCPUs (Intel Xeon)."]}}